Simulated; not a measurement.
{"material": "CuPd(110) on RuB₂(110) (ruthenium diboride structure)", "family": "metal films on borides", "design": {"metal": "CuPd(110)", "substrate": "RuB2(110)"}, "interface": "CuPd(110) on RuB₂(110) (ruthenium diboride structure)", "metal_structure": "caesium chloride", "model": "A clean film on a clean face, at 0 K. It is strained to a common cell with at least six of its atoms to a layer, and never to a smaller one or a multiple of that, even where the two lattices match, so it usually meets the face at many different sites. The work of adhesion is the work to part them, or twice the metal's surface energy if that is less. The contact angle follows from it by the Young–Dupré equation.", "method": "r²SCAN+rVV10 with PAW at 450 eV, in the DFT code. The learned potential PET-MAD searched for the face's reconstruction and the film's placing, and DFT relaxed the lowest that it found, with the ceramic's lower half held and the film's outer layers rigid. There is no dipole correction. Each material's crystal and surface energy, and an insulator's band edges, were calculated once beforehand, and aren't among this design's timed runs.", "check_against_measurements": {"summary": "The work of adhesion was compared with published wetting, mostly read at second hand (Samsonov 1973, Passerone 2006 and 2007, and others). Nearly all is of liquid drops, whose works were divided by 0.78, the median ratio of the liquids' measured tensions to the calculated surface energies. On 18 pairs, changes were 1.21 J/m² off, against 1.36 for predicting none. All 18 were calculated to wet fully, though 13 were measured at over 90°, perhaps on oxidised faces. Each value is then twice the metal's surface energy, whatever the substrate. With one disputed pair, Cu on TiB₂, the method is no better than predicting no change. The height is unchecked. Those pairs are all on TiB₂, ZrB₂ and HfB₂, so the other borides are unchecked, as are films of Sb, Bi and compounds.", "properties": {"work of adhesion": {"bar": "missed, with an error in a change of 1.21 J/m² where at most 0.45 was allowed, and 55% of signs right where 80% were needed", "least_change_taken_as_resolved": "1.3 J/m²"}}}, "warnings": ["The film is perfectly ordered, and none of its elements is let gather at a face. Its contact angle is only formal."], "work_of_adhesion_J_per_m2": 3.72, "work_to_part_J_per_m2": 3.72, "work_to_part_before_sides_relax_J_per_m2": 4.0, "work_to_part_by_PET_MAD_J_per_m2": 3.23, "given_back_as_sides_relax_J_per_m2": {"film": 0.05, "ceramic": 0.24}, "contact_angle_degrees": 25, "metal_surface_energy_J_per_m2": 1.95, "ceramic_surface_energy_mean_of_both_faces_J_per_m2": 2.53, "first_layer_above_highest_ceramic_atom_angstrom": 1.73, "first_layer_to_nearest_ceramic_atom": {"Cu–B": {"least_angstrom": 2.02, "mean_angstrom": 2.21, "film_atoms": 11, "film_atoms_near_the_least": 10, "near_means_within_angstrom": 0.35}, "Cu–Ru": {"least_angstrom": 2.55, "mean_angstrom": 2.72, "film_atoms": 11, "film_atoms_near_the_least": 10, "near_means_within_angstrom": 0.35}, "Pd–B": {"least_angstrom": 2.03, "mean_angstrom": 2.27, "film_atoms": 11, "film_atoms_near_the_least": 9, "near_means_within_angstrom": 0.35}, "Pd–Ru": {"least_angstrom": 2.62, "mean_angstrom": 2.81, "film_atoms": 11, "film_atoms_near_the_least": 9, "near_means_within_angstrom": 0.35}}, "in_the_top_angstrom_of_a_cell_of_the_bare_face": "4 B and 2 Ru", "area_angstrom2": 131.9, "film_principal_strains": [0.0047, -0.0409], "angle_as_laid_between_film_shortest_in_plane_bond_and_face_shortest_repeat_degrees": 43.4, "k_mesh": [3, 2, 1], "crystals": ["RuB₂ is indexed in Pmmn, with a = 2.862 Å, b = 4.634 Å, c = 4.035 Å, as DFT relaxed it. It started from the Crystallography Open Database's entry 1510818, which PET-MAD relaxed first.", "CuPd is indexed in Pm-3m, with a = 2.966 Å, as DFT relaxed it. It started from the Crystallography Open Database's entry 9008813, which PET-MAD relaxed first."], "structure_relaxed_by_PET_MAD": {"cell_angstrom": [[-5.447, 8.07, 0.0], [-10.894, -8.07, 0.0], [0.0, 0.0, 27.38]], "elements": ["B", "B", "B", "B", "B", "B", "B", "B", "B", "B", "B", "B", "Ru", "Ru", "Ru", "Ru", "Ru", "Ru", "Ru", "Ru", "Ru", "Ru", "Ru", "Ru", "B", "B", "B", "B", "B", "B", "B", "B", "B", "B", "B", "B", "B", "B", "B", "B", "B", "B", "B", "B", "B", "B", "B", "B", "Ru", "Ru", "Ru", "Ru", "Ru", "Ru", "Ru", "Ru", "Ru", "Ru", "Ru", "Ru", "B", "B", "B", "B", "B", "B", "B", "B", "B", "B", "B", "B", "B", "B", "B", "B", "B", "B", "B", "B", "B", "B", "B", "B", "Ru", "Ru", "Ru", "Ru", "Ru", "Ru", "Ru", "Ru", "Ru", "Ru", "Ru", "Ru", "B", "B", "B", "B", "B", "B", "B", "B", "B", "B", "B", "B", "B", "B", "B", "B", "B", "B", "B", "B", "B", "B", "B", "B", "Ru", "Ru", "Ru", "Ru", "Ru", "Ru", "Ru", "Ru", "Ru", "Ru", "Ru", "Ru", "B", "B", "B", "B", "B", "B", "B", "B", "B", "B", "B", "B", "Pd", "Pd", "Pd", "Pd", "Pd", "Pd", "Pd", "Pd", "Pd", "Pd", "Pd", "Cu", "Cu", "Cu", "Cu", "Cu", "Cu", "Cu", "Cu", "Cu", "Cu", "Cu", "Pd", "Pd", "Pd", "Pd", "Pd", "Pd", "Pd", "Pd", "Pd", "Pd", "Pd", "Cu", "Cu", "Cu", "Cu", "Cu", "Cu", "Cu", "Cu", "Cu", "Cu", "Cu", "Pd", "Pd", "Pd", "Pd", "Pd", "Pd", "Pd", "Pd", "Pd", "Pd", "Pd", "Cu", "Cu", "Cu", "Cu", "Cu", "Cu", "Cu", "Cu", "Cu", "Cu", "Cu", "Pd", "Pd", "Pd", "Pd", "Pd", "Pd", "Pd", "Pd", "Pd", "Pd", "Pd", "Cu", "Cu", "Cu", "Cu", "Cu", "Cu", "Cu", "Cu", "Cu", "Cu", "Cu"], "positions_angstrom": [[-7.119, -2.593, 5.5], [-12.566, -2.593, 5.5], [-1.672, 1.442, 5.5], [-7.119, 1.442, 5.5], [-12.566, 1.442, 5.5], [-7.119, 5.476, 5.5], [-9.843, -1.441, 5.5], [-15.29, -1.441, 5.5], [-4.396, 2.594, 5.5], [-9.843, 2.594, 5.5], [-9.843, -5.475, 5.5], [-4.396, -1.441, 5.5], [-7.941, -0.614, 5.904], [-13.388, -0.614, 5.904], [-2.494, 3.421, 5.904], [-7.941, 3.421, 5.904], [-7.941, -4.648, 5.904], [-2.494, -0.614, 5.904], [-10.665, -3.42, 5.906], [-5.218, 4.649, 5.906], [-5.218, 0.614, 5.906], [-10.665, 0.614, 5.906], [-10.665, -7.455, 5.906], [-5.218, -3.42, 5.906], [-5.989, -1.441, 6.182], [-11.436, -1.441, 6.182], [-11.436, -5.476, 6.182], [-5.989, 2.594, 6.182], [-11.436, 2.594, 6.182], [-5.989, 6.629, 6.182], [-8.714, -2.593, 6.18], [-14.16, -2.593, 6.18], [-3.267, 1.442, 6.18], [-8.714, 1.442, 6.18], [-14.16, 1.442, 6.18], [-8.714, 5.477, 6.18], [-5.612, -2.57, 7.791], [-11.058, -2.57, 7.791], [-11.058, -6.604, 7.791], [-5.612, 1.465, 7.791], [-11.058, 1.465, 7.791], [-5.612, 5.5, 7.791], [-8.335, -1.465, 7.791], [-13.782, -1.465, 7.791], [-2.888, 2.57, 7.791], [-8.335, 2.57, 7.791], [-8.335, -5.5, 7.791], [-2.888, -1.465, 7.791], [-6.379, -0.609, 8.297], [-11.826, -0.609, 8.297], [-11.826, -4.644, 8.297], [-6.379, 3.426, 8.297], [-6.379, -4.644, 8.297], [-0.932, -0.609, 8.297], [-9.101, -3.425, 8.296], [-3.655, 4.644, 8.296], [-3.655, 0.609, 8.296], [-9.101, 0.609, 8.296], [-14.548, 0.609, 8.296], [-9.101, 4.644, 8.296], [-9.877, -1.463, 8.753], [-15.324, -1.463, 8.753], [-4.43, 2.572, 8.753], [-9.877, 2.572, 8.753], [-9.877, -5.498, 8.753], [-4.43, -1.463, 8.753], [-7.154, -2.572, 8.753], [-12.6, -2.572, 8.753], [-1.707, 1.463, 8.753], [-7.154, 1.463, 8.753], [-12.6, 1.463, 8.753], [-7.154, 5.498, 8.753], [-9.546, -2.569, 10.228], [-4.096, 5.51, 10.242], [-4.103, 1.467, 10.223], [-9.544, 1.46, 10.219], [-9.544, -6.606, 10.226], [-4.095, -2.566, 10.23], [-6.82, -1.471, 10.225], [-12.271, -1.469, 10.237], [-12.264, -5.498, 10.22], [-6.818, 2.568, 10.222], [-12.27, 2.561, 10.225], [-6.815, 6.607, 10.236], [-10.321, -0.622, 10.713], [-15.752, -0.613, 10.737], [-4.882, 3.428, 10.684], [-10.33, 3.417, 10.678], [-10.316, -4.649, 10.702], [-4.88, -0.614, 10.697], [-7.605, -3.427, 10.686], [-13.056, -3.417, 10.71], [-2.157, 0.613, 10.686], [-7.586, 0.606, 10.706], [-13.056, 0.603, 10.695], [-7.596, 4.658, 10.706], [-8.363, -1.479, 11.197], [-13.806, -1.467, 11.246], [-2.92, 2.573, 11.169], [-8.366, 2.563, 11.162], [-8.365, -5.516, 11.19], [-2.922, -1.46, 11.209], [-5.642, -2.568, 11.193], [-11.091, -2.572, 11.21], [-11.092, -6.603, 11.188], [-5.643, 1.464, 11.194], [-11.084, 1.462, 11.184], [-5.645, 5.511, 11.223], [-8.009, -2.571, 12.752], [-13.442, -2.567, 12.784], [-2.561, 1.47, 12.689], [-8.029, 1.471, 12.712], [-13.449, 1.44, 12.733], [-8.027, 5.523, 12.763], [-10.721, -1.502, 12.766], [-5.28, 6.599, 12.8], [-5.295, 2.592, 12.7], [-10.714, 2.547, 12.721], [-10.735, -5.516, 12.734], [-5.285, -1.463, 12.734], [-8.793, -0.605, 13.079], [-14.204, -0.603, 13.191], [-3.327, 3.443, 13.07], [-8.793, 3.466, 13.016], [-8.76, -4.653, 13.087], [-3.357, -0.572, 13.101], [-6.064, -3.452, 13.072], [-11.49, -3.48, 13.073], [-0.631, 0.586, 13.06], [-6.076, 0.642, 13.16], [-11.48, 0.569, 13.069], [-6.1, 4.63, 13.098], [-6.844, -1.43, 13.609], [-12.269, -1.51, 13.778], [-12.337, -5.504, 13.639], [-6.901, 2.618, 13.508], [-12.283, 2.552, 13.564], [-6.89, 6.64, 13.728], [-9.566, -2.616, 13.709], [-4.153, 5.452, 13.721], [-4.136, 1.478, 13.522], [-9.546, 1.466, 13.658], [-9.612, -6.618, 13.629], [-4.166, -2.588, 13.682], [-23.755, -5.262, 15.531], [-16.626, 2.049, 15.398], [-16.232, -0.966, 15.328], [-20.191, -1.705, 15.588], [-24.12, -2.387, 15.296], [-28.187, -3.043, 15.656], [-20.691, 1.2, 15.532], [-24.671, 0.665, 15.465], [-28.619, -0.246, 15.546], [-21.084, 4.212, 15.467], [-19.666, -4.621, 15.636], [-21.892, -3.532, 15.565], [-25.974, -4.048, 15.47], [-25.369, -7.212, 15.546], [-18.429, 0.151, 15.409], [-22.454, -0.572, 15.538], [-26.346, -1.298, 15.444], [-18.885, 3.047, 15.509], [-22.852, 2.416, 15.505], [-26.973, 1.686, 15.431], [-19.472, 6.08, 15.524], [-17.944, -2.782, 15.496], [-21.708, -4.983, 17.654], [-25.65, -5.662, 17.62], [-14.272, -0.555, 17.682], [-18.208, -1.286, 17.634], [-22.181, -2.02, 17.66], [-26.155, -2.741, 17.664], [-18.71, 1.607, 17.617], [-22.674, 0.911, 17.655], [-26.637, 0.182, 17.596], [-19.216, 4.574, 17.652], [-23.148, 3.845, 17.653], [-23.922, -3.804, 17.639], [-16.992, 3.441, 17.639], [-16.478, 0.538, 17.56], [-20.448, -0.202, 17.703], [-24.409, -0.935, 17.559], [-28.382, -1.628, 17.736], [-20.928, 2.736, 17.637], [-24.9, 1.994, 17.708], [-23.436, -6.794, 17.648], [-21.44, 5.694, 17.594], [-19.95, -3.137, 17.706], [-23.667, -5.326, 19.782], [-16.735, 2.01, 19.782], [-16.24, -0.924, 19.782], [-20.201, -1.658, 19.782], [-24.162, -2.391, 19.782], [-28.124, -3.125, 19.782], [-20.696, 1.277, 19.782], [-24.658, 0.543, 19.782], [-28.619, -0.191, 19.782], [-21.192, 4.211, 19.782], [-19.706, -4.592, 19.782], [-21.934, -3.492, 19.782], [-25.896, -4.226, 19.782], [-25.4, -7.16, 19.782], [-18.468, 0.176, 19.782], [-22.429, -0.558, 19.782], [-26.391, -1.291, 19.782], [-18.963, 3.11, 19.782], [-22.925, 2.377, 19.782], [-26.886, 1.643, 19.782], [-19.458, 6.045, 19.782], [-17.973, -2.758, 19.782], [-21.687, -4.959, 21.88], [-25.648, -5.693, 21.88], [-14.259, -0.557, 21.88], [-18.22, -1.291, 21.88], [-22.182, -2.025, 21.88], [-26.143, -2.758, 21.88], [-18.716, 1.643, 21.88], [-22.677, 0.91, 21.88], [-26.638, 0.176, 21.88], [-19.211, 4.578, 21.88], [-23.172, 3.844, 21.88], [-23.915, -3.859, 21.88], [-16.982, 3.477, 21.88], [-16.487, 0.543, 21.88], [-20.449, -0.191, 21.88], [-24.41, -0.924, 21.88], [-28.371, -1.658, 21.88], [-20.944, 2.744, 21.88], [-24.905, 2.01, 21.88], [-23.42, -6.793, 21.88], [-21.439, 5.678, 21.88], [-19.954, -3.125, 21.88]]}, "structure_relaxed_by_DFT": {"cell_angstrom": [[-5.447, 8.07, 0.0], [-10.894, -8.07, 0.0], [0.0, 0.0, 27.38]], "elements": ["B", "B", "B", "B", "B", "B", "B", "B", "B", "B", "B", "B", "Ru", "Ru", "Ru", "Ru", "Ru", "Ru", "Ru", "Ru", "Ru", "Ru", "Ru", "Ru", "B", "B", "B", "B", "B", "B", "B", "B", "B", "B", "B", "B", "B", "B", "B", "B", "B", "B", "B", "B", "B", "B", "B", "B", "Ru", "Ru", "Ru", "Ru", "Ru", "Ru", "Ru", "Ru", "Ru", "Ru", "Ru", "Ru", "B", "B", "B", "B", "B", "B", "B", "B", "B", "B", "B", "B", "B", "B", "B", "B", "B", "B", "B", "B", "B", "B", "B", "B", "Ru", "Ru", "Ru", "Ru", "Ru", "Ru", "Ru", "Ru", "Ru", "Ru", "Ru", "Ru", "B", "B", "B", "B", "B", "B", "B", "B", "B", "B", "B", "B", "B", "B", "B", "B", "B", "B", "B", "B", "B", "B", "B", "B", "Ru", "Ru", "Ru", "Ru", "Ru", "Ru", "Ru", "Ru", "Ru", "Ru", "Ru", "Ru", "B", "B", "B", "B", "B", "B", "B", "B", "B", "B", "B", "B", "Pd", "Pd", "Pd", "Pd", "Pd", "Pd", "Pd", "Pd", "Pd", "Pd", "Pd", "Cu", "Cu", "Cu", "Cu", "Cu", "Cu", "Cu", "Cu", "Cu", "Cu", "Cu", "Pd", "Pd", "Pd", "Pd", "Pd", "Pd", "Pd", "Pd", "Pd", "Pd", "Pd", "Cu", "Cu", "Cu", "Cu", "Cu", "Cu", "Cu", "Cu", "Cu", "Cu", "Cu", "Pd", "Pd", "Pd", "Pd", "Pd", "Pd", "Pd", "Pd", "Pd", "Pd", "Pd", "Cu", "Cu", "Cu", "Cu", "Cu", "Cu", "Cu", "Cu", "Cu", "Cu", "Cu", "Pd", "Pd", "Pd", "Pd", "Pd", "Pd", "Pd", "Pd", "Pd", "Pd", "Pd", "Cu", "Cu", "Cu", "Cu", "Cu", "Cu", "Cu", "Cu", "Cu", "Cu", "Cu"], "positions_angstrom": [[-7.119, -2.593, 5.5], [-12.566, -2.593, 5.5], [-1.672, 1.442, 5.5], [-7.119, 1.442, 5.5], [-12.566, 1.442, 5.5], [-7.119, 5.476, 5.5], [-9.843, -1.441, 5.5], [-15.29, -1.441, 5.5], [-4.396, 2.594, 5.5], [-9.843, 2.594, 5.5], [-9.843, -5.475, 5.5], [-4.396, -1.441, 5.5], [-7.941, -0.614, 5.904], [-13.388, -0.614, 5.904], [-2.494, 3.421, 5.904], [-7.941, 3.421, 5.904], [-7.941, -4.648, 5.904], [-2.494, -0.614, 5.904], [-10.665, -3.42, 5.906], [-5.218, 4.649, 5.906], [-5.218, 0.614, 5.906], [-10.665, 0.614, 5.906], [-10.665, -7.455, 5.906], [-5.218, -3.42, 5.906], [-5.989, -1.441, 6.182], [-11.436, -1.441, 6.182], [-11.436, -5.476, 6.182], [-5.989, 2.594, 6.182], [-11.436, 2.594, 6.182], [-5.989, 6.629, 6.182], [-8.714, -2.593, 6.18], [-14.16, -2.593, 6.18], [-3.267, 1.442, 6.18], [-8.714, 1.442, 6.18], [-14.16, 1.442, 6.18], [-8.714, 5.477, 6.18], [-5.612, -2.57, 7.791], [-11.058, -2.57, 7.791], [-11.058, -6.604, 7.791], [-5.612, 1.465, 7.791], [-11.058, 1.465, 7.791], [-5.612, 5.5, 7.791], [-8.335, -1.465, 7.791], [-13.782, -1.465, 7.791], [-2.888, 2.57, 7.791], [-8.335, 2.57, 7.791], [-8.335, -5.5, 7.791], [-2.888, -1.465, 7.791], [-6.379, -0.609, 8.297], [-11.826, -0.609, 8.297], [-11.826, -4.644, 8.297], [-6.379, 3.426, 8.297], [-6.379, -4.644, 8.297], [-0.932, -0.609, 8.297], [-9.101, -3.425, 8.296], [-3.655, 4.644, 8.296], [-3.655, 0.609, 8.296], [-9.101, 0.609, 8.296], [-14.548, 0.609, 8.296], [-9.101, 4.644, 8.296], [-9.877, -1.463, 8.753], [-15.324, -1.463, 8.753], [-4.43, 2.572, 8.753], [-9.877, 2.572, 8.753], [-9.877, -5.498, 8.753], [-4.43, -1.463, 8.753], [-7.154, -2.572, 8.753], [-12.6, -2.572, 8.753], [-1.707, 1.463, 8.753], [-7.154, 1.463, 8.753], [-12.6, 1.463, 8.753], [-7.154, 5.498, 8.753], [-9.54, -2.565, 10.226], [-4.09, 5.513, 10.242], [-4.098, 1.471, 10.229], [-9.542, 1.467, 10.22], [-9.539, -6.601, 10.227], [-4.091, -2.562, 10.233], [-6.815, -1.476, 10.228], [-12.27, -1.473, 10.238], [-12.263, -5.502, 10.225], [-6.814, 2.566, 10.224], [-12.265, 2.556, 10.228], [-6.81, 6.604, 10.234], [-10.32, -0.616, 10.709], [-15.753, -0.607, 10.727], [-4.878, 3.431, 10.693], [-10.328, 3.423, 10.688], [-10.314, -4.643, 10.698], [-4.88, -0.612, 10.706], [-7.596, -3.429, 10.694], [-13.05, -3.418, 10.716], [-2.15, 0.611, 10.7], [-7.588, 0.603, 10.699], [-13.048, 0.601, 10.705], [-7.59, 4.654, 10.706], [-8.354, -1.476, 11.189], [-13.802, -1.466, 11.243], [-2.912, 2.573, 11.182], [-8.357, 2.567, 11.168], [-8.358, -5.512, 11.187], [-2.907, -1.462, 11.205], [-5.632, -2.569, 11.197], [-11.076, -2.569, 11.203], [-11.08, -6.6, 11.19], [-5.638, 1.468, 11.194], [-11.074, 1.463, 11.189], [-5.634, 5.512, 11.211], [-7.999, -2.568, 12.738], [-13.438, -2.565, 12.774], [-2.548, 1.471, 12.7], [-8.022, 1.467, 12.706], [-13.44, 1.45, 12.736], [-8.009, 5.524, 12.752], [-10.714, -1.489, 12.763], [-5.273, 6.603, 12.782], [-5.29, 2.594, 12.712], [-10.705, 2.556, 12.711], [-10.728, -5.508, 12.726], [-5.28, -1.457, 12.743], [-8.782, -0.595, 13.045], [-14.196, -0.592, 13.173], [-3.317, 3.455, 13.071], [-8.785, 3.47, 13.008], [-8.756, -4.635, 13.064], [-3.342, -0.571, 13.07], [-6.051, -3.46, 13.068], [-11.482, -3.473, 13.045], [-0.609, 0.588, 13.057], [-6.065, 0.628, 13.126], [-11.461, 0.575, 13.065], [-6.08, 4.626, 13.071], [-6.839, -1.448, 13.642], [-12.256, -1.514, 13.762], [-12.316, -5.506, 13.661], [-6.891, 2.593, 13.561], [-12.27, 2.548, 13.579], [-6.864, 6.624, 13.74], [-9.541, -2.594, 13.706], [-4.151, 5.477, 13.718], [-4.12, 1.494, 13.552], [-9.53, 1.47, 13.669], [-9.6, -6.589, 13.646], [-4.142, -2.571, 13.67], [-23.743, -5.27, 15.542], [-16.653, 2.028, 15.441], [-16.214, -0.954, 15.372], [-20.206, -1.703, 15.578], [-24.106, -2.394, 15.355], [-28.176, -3.062, 15.637], [-20.689, 1.191, 15.549], [-24.666, 0.657, 15.461], [-28.624, -0.237, 15.532], [-21.106, 4.21, 15.454], [-19.65, -4.618, 15.625], [-21.885, -3.553, 15.567], [-25.958, -4.076, 15.452], [-25.371, -7.194, 15.536], [-18.435, 0.131, 15.364], [-22.454, -0.564, 15.526], [-26.343, -1.305, 15.425], [-18.906, 3.048, 15.516], [-22.856, 2.394, 15.536], [-26.953, 1.69, 15.443], [-19.459, 6.066, 15.508], [-17.946, -2.764, 15.486], [-21.698, -4.981, 17.643], [-25.65, -5.663, 17.609], [-14.263, -0.558, 17.646], [-18.203, -1.284, 17.603], [-22.182, -2.022, 17.632], [-26.149, -2.751, 17.636], [-18.706, 1.597, 17.593], [-22.677, 0.905, 17.643], [-26.64, 0.177, 17.572], [-19.218, 4.571, 17.628], [-23.142, 3.851, 17.635], [-23.916, -3.816, 17.64], [-16.994, 3.447, 17.634], [-16.471, 0.539, 17.583], [-20.446, -0.211, 17.698], [-24.412, -0.933, 17.566], [-28.377, -1.64, 17.706], [-20.924, 2.733, 17.626], [-24.899, 1.999, 17.686], [-23.43, -6.792, 17.64], [-21.433, 5.688, 17.592], [-19.947, -3.135, 17.685], [-23.668, -5.328, 19.753], [-16.735, 2.008, 19.753], [-16.24, -0.927, 19.753], [-20.201, -1.66, 19.753], [-24.163, -2.394, 19.753], [-28.124, -3.128, 19.753], [-20.697, 1.274, 19.753], [-24.658, 0.54, 19.753], [-28.619, -0.193, 19.753], [-21.192, 4.208, 19.753], [-19.706, -4.595, 19.753], [-21.934, -3.494, 19.753], [-25.896, -4.228, 19.753], [-25.401, -7.162, 19.753], [-18.468, 0.174, 19.753], [-22.43, -0.56, 19.753], [-26.391, -1.294, 19.753], [-18.964, 3.108, 19.753], [-22.925, 2.374, 19.753], [-26.886, 1.641, 19.753], [-19.459, 6.042, 19.753], [-17.973, -2.761, 19.753], [-21.687, -4.962, 21.85], [-25.648, -5.695, 21.85], [-14.26, -0.56, 21.85], [-18.221, -1.294, 21.85], [-22.182, -2.027, 21.85], [-26.144, -2.761, 21.85], [-18.716, 1.641, 21.85], [-22.677, 0.907, 21.85], [-26.639, 0.174, 21.85], [-19.211, 4.575, 21.85], [-23.172, 3.842, 21.85], [-23.915, -3.861, 21.851], [-16.983, 3.475, 21.851], [-16.488, 0.54, 21.851], [-20.449, -0.193, 21.851], [-24.41, -0.927, 21.851], [-28.372, -1.66, 21.851], [-20.944, 2.741, 21.851], [-24.906, 2.007, 21.851], [-23.42, -6.796, 21.851], [-21.439, 5.676, 21.851], [-19.954, -3.128, 21.851]]}, "notes_on_the_results": {"warnings": ["The ceramic's top, from which the height is taken, is at its highest B, and 0.27 Å above the bare face's. Of the atoms in its outer 1 Å, 9 of 24 B have risen by 0.16 to 0.27 Å and 1 of 24 B has sunk by 0.10 Å. The rest have kept their heights within 0.1 Å."]}, "run_times": ["search of a film's placings with PET-MAD (232 atoms): 238 s on 16 vCPUs (AMD EPYC).", "r²SCAN+rVV10 relaxation of a slab, 5 runs (88 to 232 atoms): 132 to 1,041 s each on 16 vCPUs (AMD EPYC, Intel Xeon)."]}